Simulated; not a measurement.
{"formula": "CuHgMn2O6", "space_group": "C2/m", "property": "magnetic ground state among collinear orders", "method": {"name": "r²SCAN+U (U = 3 eV on Cu and 1.7 eV on Mn)", "program": "dft", "known_error": "On oxides and halides with a U in our tests, it told rightly whether a magnet has a net moment or is an antiferromagnet in 158 of 184, missed measured ordered moments by 0.3 μB on average, and gave an order to 10 of 11 that really have none. Its competing phases and elements may have used any of our builds. Put on one zero, their energies agreed within 0.13 meV per atom in nine of ten, but about one magnetic run in fifty ended in another state."}, "notes": ["The moments are spins alone, and a site's is that within a sphere whose radius is about 0.4 of its atom's shortest bond.", "A label such as O1 counts that element's sites, in the structure's order.", "The values with spin–orbit coupling rest on a further run, with no atom moved and the spins started along c. All the others leave it out.", "In our tests on ten oxides and oxychlorides of divalent Cu, the gap in r²SCAN with a U missed measured ones by 0.4 eV on average, and was from 1.0 too narrow to 0.4 too wide.", "Where Cu is beyond divalent, the gap and the moments can be false: r²SCAN with a U gave both to LaCuO₃, whose films are paramagnetic metals (Wang et al., arXiv:2504.07369, 2025)."], "caution": "Some of these results are doubtful; see the notes after them.", "structure": {"cell": {"a": 14.649, "b": 2.895, "c": 7.208, "beta": 110.7}, "sites": [["Cu", "2a", 0, 0, 0], ["Hg", "2c", 0, 0, 0.5], ["Mn", "4i", 0.3369, 0, 0.1193], ["O", "4i", 0.1407, 0, 0.6936], ["O", "4i", 0.1971, 0, 0.0658], ["O", "4i", 0.4657, 0, 0.1428]], "relaxed_in": "r²SCAN+U (U = 3 eV on Cu and 1.7 eV on Mn)", "starting_structure": "a calculated one, made by putting other elements into a structure from the Materials Project or the Crystallography Open Database and relaxing it with the learned potential PET-OMat"}, "values": {"magnetic_order": "antiferromagnetic", "kind_of_order_is_decided_in_this_method": true, "net_moment_μB_per_formula_unit": 0.0, "site_moments_μB": {"Cu": [0.66, -0.66], "Mn": [2.6, -2.6], "O1": [0.06, -0.06], "O2": [0.06, -0.06], "O3": [0.13, -0.13]}, "with_spin_orbit": {"sizes_of_spin_moments_μB": {"Cu": 0.66, "Mn": 2.59}}, "without_it_on_the_same_k_points": {"sizes_of_spin_moments_μB": {"Cu": 0.66, "Mn": 2.6}}, "list_of_orders": [{"order": "the ground state's order (spins opposed in none of the Cu–Cu pairs at 2.90 Å, none of the Mn–Mn pairs at 2.90 Å, all of the Cu–Mn pairs at 3.20 Å and all of the Mn–Mn pairs at 5.86 Å)", "energy_meV_per_magnetic_atom": -43}, {"order": "Cu opposed to Mn (spins opposed in none of the Cu–Cu pairs at 2.90 Å, none of the Mn–Mn pairs at 2.90 Å, all of the Cu–Mn pairs at 3.20 Å and none of the Mn–Mn pairs at 5.86 Å)", "energy_meV_per_magnetic_atom": -39}, {"order": "spins opposed in none of the Cu–Cu pairs at 2.90 Å, half of the Mn–Mn pairs at 2.90 Å, all of the Cu–Mn pairs at 3.20 Å and all of the Mn–Mn pairs at 5.86 Å", "energy_meV_per_magnetic_atom": -35}, {"order": "spins opposed in all of the Cu–Cu pairs at 2.90 Å, 3/4 of the Mn–Mn pairs at 2.90 Å, half of the Cu–Mn pairs at 3.20 Å and all of the Mn–Mn pairs at 5.86 Å", "energy_meV_per_magnetic_atom": -5.1}, {"order": "parallel spins", "energy_meV_per_magnetic_atom": 0}]}, "ground_state": {"method": "r²SCAN+U", "program": "dft", "energy_above_hull_meV_per_atom": 31}, "notes_on_the_results": {"notes": ["By their coarse meshes of k-points, the list's energies can be several meV off.", "Spins are parallel out to 2.90 Å, and opposed in all of the Cu–Mn pairs at 3.16 Å.", "This is the lowest state found from 19 collinear starts. The list's distances and energies, per Cu or Mn atom, are from rougher runs with fewer k-points, on the structure relaxed from parallel spins. With the two compared states relaxed and with the full k-points, this state lies 47 meV per Cu or Mn atom below parallel spins. The list leaves out further states, from −32 up.", "The electrons with a U may settle in several states, and this is the lowest that a search found in this cell."]}}